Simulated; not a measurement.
{"formula": "CaPdZnSn2", "space_group": "I-4m2", "property": "optical response and colour of a metal", "method": {"name": "r²SCAN", "program": "dft", "known_error": "In our tests on 21 metals, its reflectance near 633 nm missed the measured one by 4 percentage points in the median, but by 19 to 28 in copper, TiN and AuAl₂, and in an earlier test by 38 in VN."}, "notes": ["The spectrum is that of independent particles, without local fields or spin–orbit coupling. The free electrons' damping isn't calculated, but taken as 0.1 eV. The transitions between bands are smeared by 0.1 eV, and their lifetimes, which would smooth peaks and dips, are left out.", "A reflectance is a flat surface's at normal incidence, and the colour is that of its mirror reflection in daylight. They and ε are means over polarisations. The film is free-standing and has that mean ε, and the sunlight is AM1.5G. The sphere is far smaller than the wavelength, and a value for a range is a mean over photon energy. The dip is the lowest clear local minimum from 390 to 750 nm, and its place is only rough.", "The lowest plasmon is taken as the first energy at which ε₁ rises through zero with an ε₂ under 2, or under 5 if that zero is sharp. The strongest peak of energy loss can lie far higher. Over 8 eV ε₁ often grazes zero, so the plasmon can be many eV wide, and another zero could have counted. Its energy hasn't been tested against measurement."], "structure": {"cell": {"a": 4.445, "c": 11.523}, "sites": [["Ca", "2a", 0, 0, 0], ["Pd", "2c", 0, 0.5, 0.25], ["Zn", "2d", 0, 0.5, 0.75], ["Sn", "4e", 0, 0, 0.3779]], "relaxed_in": "r²SCAN", "starting_structure": "a guess, made by putting other elements into a known structure and scaling its cell"}, "values": {"unscreened_plasma_energy_of_free_electrons_eV": 5.17, "least_unscreened_plasma_energy_over_polarisations_eV": 4.92, "polarisation_of_plasmon_and_onset": "along c", "lowest_plasmon_eV": 12.43, "interband_onset_eV": null, "reflectance_percent": {"450 nm": 55, "550 nm": 46, "633 nm": 42, "650 nm": 42}, "permittivity_at_633_nm": {"ε1": 2.2, "ε2": 13}, "dip_in_reflectance": {"wavelength_nm": 630, "reflectance_percent": 42}, "interband_ε2": {"0.5 eV": 27, "0.75 eV": 24, "1 eV": 19, "1.25 eV": 12, "1.5 eV": 11, "2 eV": 13, "3 eV": 14, "5 eV": 6.7}, "colour_CIELAB": {"L*": 74, "a*": -2, "b*": -8, "C*": 9}, "sunlight_absorbed_by_an_opaque_piece_percent": 45, "daylight_through_a_10_nm_film_percent": 30, "width_of_hyperbolic_range_eV": 0.0, "absorption_of_a_small_sphere_in_water_um2_per_um3": {"400 to 700 nm": 15, "700 to 1350 nm": 9.3}, "mean_interband_ε2_from_800_to_2500_nm": 18}, "ground_state": {"method": "r²SCAN", "program": "dft", "energy_above_hull_meV_per_atom": 82, "magnetic_order": "none"}, "notes_on_the_results": {"notes": ["The free electrons' plasma energy is 5.17 eV (4.9 across c and 5.6 along c). The plasmon is given for light polarised along c, where the crystal conducts best. That polarisation's ε₁ first rises through zero at 1.40 eV, but with an ε₂ of 15 that is too damped to count as a plasmon. The lowest zero that is sharp, or has little loss, is the plasmon at 12.43 eV.", "Up to 8 eV, the mean ε₂ of the transitions between bands has local peaks of 28 at 0.6 eV and 21 at 2.6 eV. For light polarised along c, the ε₂ of the transitions between bands is already over 1 at 0.3 eV, the lowest energy that is looked at, so no onset is given. A clear window, in which it stays under 1 just above the plasmon, is looked for only where the plasmon lies under 5 eV.", "At 633 nm, by axis, ε is 5.3 + 8.4i across c and −4.0 + 23i along c. Depending on the polarisation, it reflects 33% across c and 59% along c, a contrast of 26 points.", "Between 0.5 and 5 eV, a small sphere of it in water absorbs with its most prominent peak at 1.48 eV, where its cross-section for each volume is 13 μm² per μm³ and ε is −1.7 + 9.7i for the polarisation that absorbs most. By 5 eV that cross-section has risen further, to 78. The sphere's plasmon needs ε₁ near −3.5 and a small ε₂.", "From 1.79 eV to 2.65 eV, ε₁ is negative for one polarisation and positive for another, and that is the widest of several such stretches. But to count as hyperbolic it has to be larger in size than ε₂ in both, and no such range is 0.05 eV wide. Within that stretch it comes nearest at 2.52 eV, where ε is 9.0 + 24i across c and −5.2 + 15i along c."]}, "run_times": {"this_property": ["r²SCAN single point with independent-particle optics (5 atoms, 512 k-points, 78 bands, k·p interpolation between the k-points): 44 s on 4 vCPUs (AMD EPYC)."]}}